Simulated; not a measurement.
{"formula": "AuInZrTe3", "space_group": "P2_1/m", "property": "band gap under pressure", "method": {"name": "r²SCAN+rVV10, from cells of slightly less and more volume with the shape and atoms relaxed, at 0 K", "program": "dft", "known_error": "In our tests of r²SCAN on nine mostly stiff crystals without moments, the gap's dE/d ln V was on average 1.0 eV from the measured one and its dE/dP 7 meV per GPa, though a soft crystal's error per GPa can be many times that."}, "notes": ["The slopes leave out spin–orbit coupling, which can change them.", "The remaining notes are on the crystal's structure and ground state.", "Without spin–orbit coupling, a narrow gap in r²SCAN+rVV10 of a compound of Sb, Te, Hg or Tl can be too wide as well as too narrow."], "structure": {"cell": {"a": 8.551, "b": 4.111, "c": 10.381, "beta": 109.75}, "sites": [["Au", "2e", 0.083, 0.25, 0.1055], ["In", "2e", 0.266, 0.25, 0.7799], ["Zr", "2e", 0.7085, 0.25, 0.6785], ["Te", "2e", 0.0705, 0.25, 0.3634], ["Te", "2e", 0.5556, 0.25, 0.3722], ["Te", "2e", 0.7249, 0.25, 0.957]], "relaxed_in": "r²SCAN+rVV10", "starting_structure": "a calculated one from the Alexandria database"}, "values": {"gap_slope_with_pressure_meV_per_GPa": -67.3, "gap_slope_with_log_volume_eV": 2.29, "least_direct_gap_slope_with_log_volume_eV": 1.95, "hydrostatic_bulk_modulus_GPa": 34.1}, "ground_state": {"method": "r²SCAN+rVV10", "program": "dft", "energy_above_hull_meV_per_atom": 87, "band_gap_eV": 0.08, "band_gap_with_spin_orbit_eV": 0.06, "magnetic_order": "none"}, "notes_on_the_results": {"notes": ["With 1% less and more volume (steps of 0.01 in ln V), and the shape and atoms relaxed, the pressure changes by +0.35 and −0.33 GPa, which is a bulk modulus of 34.1 GPa. Each 1% of volume changes a by 0.38%, b by 0.26% and c by 0.46%, and the angles too.", "The r²SCAN+rVV10 gap changes by −22 meV when squeezed and by +24 meV when stretched, so dE/d ln V is 2.29 eV and dE/dP is −67.3 meV per GPa.", "The least direct gap changes by −18 meV when squeezed and by +21 meV when stretched, so its dE/d ln V is 1.95 eV and its dE/dP is −57.2 meV per GPa."]}, "run_times": {"this_property": ["r²SCAN+rVV10 relaxation in a fixed cell, 9 runs (12 atoms, 120 k-points): from 6 s (1 step) to 35 s (6 steps) on 16 vCPUs (AMD EPYC), summing to 3.6 min.", "r²SCAN+rVV10 single point with band energies, 3 runs (12 atoms, 60 k-points): from 14 s (bands at 141 k-points) to 17 s (bands at 124 k-points) on 16 vCPUs (AMD EPYC), summing to 47 s.", "Together these used 70 vCPU-minutes."]}}